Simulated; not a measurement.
{"material": "amorphous Zn₄₈Ga₂₂Sn₁₈In₁₂ oxide", "family": "amorphous oxide semiconductors", "design": {"base": "Zn", "second": "Sn", "second_percent": 18, "third": "In", "third_percent": 12, "fourth": "Ga", "fourth_percent": 22}, "nominal_atomic_percent": {"Ga": 9.36, "In": 5.11, "O": 57.45, "Sn": 7.66, "Zn": 20.43}, "method": "One cell of this glass, which learned potentials quenched from the melt and DFT then relaxed. One cell's values scatter about the glass's. Springs kept the hot anions from pairing. So fast a quench leaves more disorder than a real glass has, and the composition may really crystallise or unmix. VASP then calculated the cells in r²SCAN+rVV10 at one k-point, without spin. A cell counts as relaxed if no force is over 0.15 eV/Å. A learned potential proposes how the ions follow a strain or a field, and directions in which it slides are pinned. That can leave one cell's modulus a fifth too high. The moduli are Voigt's averages, an upper bound. Neighbours are counted within 1.32 times the cation's usual distance to its three nearest anions, and their means are over the cations. The mean bond length averages each kind of bond's median. The formation energy is from the elements' crystals and molecules, whose runs had their own cutoff and k-meshes, with no correction. The electrons' responses are plain r²SCAN's. The spectrum is of independent electrons on a finer mesh, with the empty bands raised by HSE06's shift. Tauc's line is fitted where α is 30,000 to 200,000 per cm, and no gap is given where it ends well below the cells' lowest transitions. The index is at 633 nm, from ε∞ in a finite field, with that spectrum's dispersion.", "check_against_measurements": {"summary": "Against measurements on dense films and bulk glasses of oxides and oxynitrides, this method's mean error, and its root-mean-square error in a change, were: density 1% low and 5% (45 cases); Young's modulus 18% low and 21% (29 cases); index 1% high and 3% (34 cases); dielectric constant κ 3% low and 37% (76 cases); Tauc gap 13% low and 23% (31 cases, and 1 with no value). Over amorphous materials of all sorts, they were 1% high and 2% for 50 bond lengths, and 1% high and 13% for 53 coordination numbers. No formation energy or thermal conductivity was compared.", "properties": {"density": {"bar": "met", "least_change_taken_as_resolved": "12%"}, "Young's modulus": {"bar": "missed, with an error in a change of 21% (23% among films), against a bar of 11% and 64% for predicting no change", "least_change_taken_as_resolved": "26%"}, "refractive index": {"bar": "missed, with an error in a change of 4.1% among films, against a bar of 3.5% and 19% for predicting no change", "least_change_taken_as_resolved": "7%"}, "dielectric constant κ": {"bar": "missed, with an error in a change of 37% (45% among films), against a bar of 15% and 90% for predicting no change", "least_change_taken_as_resolved": "57%"}, "mean bond length": {"bar": "missed, with an error in a change of 2.7% among films, against a bar of 2% and 22% for predicting no change", "least_change_taken_as_resolved": "4%"}, "mean coordination number": {"bar": "missed, with an error in a change of 13% (15% among films), against a bar of 10% and 69% for predicting no change", "least_change_taken_as_resolved": "17%"}}}, "atoms_in_the_cell": {"Ga": 9, "In": 5, "O": 55, "Sn": 7, "Zn": 20}, "density_g_per_cm3": 5.984, "youngs_modulus_gpa": 102.495, "mean_coordination": 4.976, "mean_bond_length_angstrom": 2.025, "formation_energy_ev_per_atom": -1.739, "bulk_modulus_gpa": 100.866, "shear_modulus_gpa": 38.513, "failures": [], "structure_from_the_learned_potential": {"cubic_cell_side_angstrom": 10.566, "positions_angstrom": {"Ga": [[10.473, 4.703, 5.533], [7.353, 3.807, 0.431], [0.098, 2.005, 3.305], [3.151, 5.102, 6.513], [6.864, 9.042, 3.323], [10.44, 9.753, 4.817], [7.743, 1.313, 3.72], [7.714, 10.189, 6.417], [4.234, 4.591, 0.552]], "In": [[1.52, 6.539, 9.74], [5.382, 0.007, 8.533], [10.482, 2.441, 9.551], [2.714, 10.255, 10.409], [10.248, 8.85, 1.861]], "O": [[0.777, 0.304, 5.963], [1.652, 8.376, 6.609], [6.774, 7.442, 0.231], [10.158, 7.173, 9.015], [6.739, 1.08, 9.802], [9.237, 1.159, 8.279], [6.553, 9.637, 5.062], [2.93, 3.552, 10.341], [6.395, 1.164, 7.041], [6.937, 0.122, 2.54], [5.051, 6.846, 8.424], [0.275, 4.596, 9.808], [9.188, 8.884, 5.93], [8.982, 5.241, 4.499], [7.706, 6.136, 8.36], [1.674, 5.282, 5.23], [3.748, 3.849, 2.221], [3.902, 1.264, 5.677], [3.274, 9.255, 4.287], [6.356, 5.196, 3.038], [5.82, 4.576, 10.258], [5.607, 7.777, 2.94], [6.751, 6.743, 5.557], [9.903, 6.166, 6.607], [4.002, 3.686, 7.407], [1.125, 1.338, 0.236], [8.644, 0.947, 5.423], [6.419, 2.459, 4.401], [2.338, 5.931, 7.959], [8.924, 2.461, 2.869], [9.204, 9.245, 0.103], [0.217, 2.917, 4.952], [8.462, 5.06, 1.33], [1.169, 2.3, 7.815], [8.408, 7.996, 2.956], [3.109, 6.5, 3.352], [0.691, 6.815, 1.159], [6.478, 2.684, 1.547], [1.873, 9.269, 1.566], [4.917, 9.648, 10.439], [4.409, 4.39, 4.938], [1.882, 1.561, 3.141], [10.093, 0.056, 3.229], [9.49, 3.754, 7.02], [6.644, 3.849, 7.074], [3.773, 0.936, 1.345], [3.67, 6.355, 0.563], [0.94, 3.779, 2.244], [7.38, 9.275, 8.064], [3.335, 0.753, 8.641], [4.678, 9.164, 7.158], [0.471, 8.133, 3.987], [8.485, 3.466, 9.564], [3.893, 6.798, 5.838], [2.802, 8.278, 9.576]], "Sn": [[10.174, 1.838, 6.548], [2.231, 7.617, 4.858], [5.163, 6.301, 4.266], [9.466, 5.262, 8.454], [4.898, 7.684, 10.22], [2.383, 2.457, 1.408], [5.251, 2.698, 6.05]], "Zn": [[8.826, 7.238, 4.763], [7.232, 6.644, 1.901], [3.265, 7.829, 7.659], [6.212, 7.827, 7.111], [5.447, 3.397, 3.035], [5.819, 0.88, 1.028], [2.468, 7.431, 1.806], [2.914, 2.715, 8.635], [5.959, 5.128, 8.41], [2.757, 10.441, 2.927], [10.47, 7.934, 7.224], [7.722, 5.12, 6.11], [8.165, 4.214, 3.129], [7.469, 2.327, 8.272], [10.41, 5.053, 1.241], [8.284, 7.806, 9.603], [4.656, 10.029, 5.395], [2.38, 4.615, 3.503], [2.447, 0.694, 6.83], [8.292, 10.513, 9.671]]}}, "structure_relaxed_by_dft": {"cubic_cell_side_angstrom": 10.54, "positions_angstrom": {"Ga": [[10.444, 4.697, 5.507], [7.33, 3.788, 0.424], [0.095, 1.99, 3.296], [3.154, 5.088, 6.499], [6.852, 9.009, 3.316], [10.424, 9.724, 4.812], [7.732, 1.303, 3.71], [7.709, 10.176, 6.424], [4.222, 4.576, 0.553]], "In": [[1.518, 6.51, 9.736], [5.376, 0.002, 8.522], [10.458, 2.445, 9.532], [2.691, 10.226, 10.386], [10.221, 8.817, 1.858]], "O": [[0.794, 0.308, 5.951], [1.66, 8.389, 6.592], [6.77, 7.43, 0.219], [10.132, 7.164, 9.001], [6.718, 1.099, 9.778], [9.214, 1.145, 8.251], [6.551, 9.6, 5.062], [2.913, 3.537, 10.314], [6.374, 1.152, 7.022], [6.909, 0.116, 2.533], [5.035, 6.838, 8.399], [0.281, 4.596, 9.791], [9.167, 8.873, 5.939], [8.958, 5.231, 4.47], [7.68, 6.114, 8.297], [1.673, 5.291, 5.217], [3.723, 3.832, 2.222], [3.892, 1.26, 5.645], [3.271, 9.216, 4.276], [6.317, 5.178, 3.007], [5.801, 4.565, 10.217], [5.574, 7.766, 2.911], [6.733, 6.722, 5.521], [9.902, 6.171, 6.584], [4.017, 3.682, 7.407], [1.111, 1.327, 0.237], [8.636, 0.965, 5.42], [6.416, 2.461, 4.394], [2.328, 5.917, 7.943], [8.9, 2.456, 2.841], [9.202, 9.23, 0.1], [0.234, 2.915, 4.936], [8.433, 5.047, 1.32], [1.159, 2.32, 7.812], [8.4, 7.969, 2.943], [3.112, 6.476, 3.339], [0.68, 6.807, 1.177], [6.447, 2.672, 1.545], [1.852, 9.254, 1.571], [4.9, 9.624, 10.426], [4.396, 4.373, 4.929], [1.881, 1.547, 3.139], [10.046, 0.047, 3.22], [9.458, 3.752, 6.994], [6.632, 3.828, 7.053], [3.758, 0.932, 1.34], [3.654, 6.341, 0.566], [0.929, 3.764, 2.24], [7.346, 9.247, 8.067], [3.325, 0.741, 8.624], [4.65, 9.162, 7.137], [0.46, 8.087, 3.989], [8.478, 3.458, 9.537], [3.899, 6.787, 5.83], [2.768, 8.261, 9.559]], "Sn": [[10.171, 1.841, 6.537], [2.225, 7.583, 4.854], [5.145, 6.284, 4.237], [9.448, 5.259, 8.429], [4.892, 7.66, 10.203], [2.37, 2.446, 1.408], [5.242, 2.687, 6.034]], "Zn": [[8.831, 7.223, 4.76], [7.226, 6.624, 1.885], [3.255, 7.817, 7.651], [6.184, 7.811, 7.065], [5.408, 3.368, 3.035], [5.792, 0.866, 1.03], [2.468, 7.431, 1.813], [2.91, 2.702, 8.605], [5.925, 5.11, 8.37], [2.772, 10.413, 2.924], [10.455, 7.938, 7.223], [7.703, 5.103, 6.091], [8.114, 4.193, 3.124], [7.458, 2.328, 8.239], [10.372, 5.049, 1.255], [8.254, 7.808, 9.542], [4.658, 10.008, 5.363], [2.355, 4.603, 3.489], [2.476, 0.601, 6.813], [8.275, 10.511, 9.682]]}}, "run_times": ["melt and quench on the learned potential PET-MAD-S 1.6 (with VASP's single points, to correct its pressure), 6 runs (96 to 99 atoms): 2,632 to 3,955 s each on 16 vCPUs (AMD EPYC).", "r²SCAN+rVV10 relaxation in VASP, 6 runs (96 to 99 atoms): 890 to 5,742 s each on 16 vCPUs (AMD EPYC, Intel Xeon).", "r²SCAN response to a field in VASP, 4 runs (96 to 99 atoms): 1,619 to 2,675 s each on 16 vCPUs (AMD EPYC, Intel Xeon).", "r²SCAN+rVV10 force constants in VASP, 4 runs (96 to 99 atoms): 1,908 to 3,015 s each on 16 vCPUs (AMD EPYC, Intel Xeon).", "r²SCAN+rVV10 elastic constants in VASP, 6 runs (96 to 99 atoms): 3,111 to 4,604 s each on 16 vCPUs (AMD EPYC, Intel Xeon).", "HSE06 levels in VASP, 4 runs (96 to 99 atoms): 154 to 477 s each on 16 vCPUs (AMD EPYC, Intel Xeon).", "r²SCAN optical spectrum in VASP, 4 runs (96 to 99 atoms): 1,731 to 2,566 s each on 16 vCPUs (AMD EPYC, Intel Xeon)."]}